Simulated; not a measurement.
{"formula": "Mg3Pt3Al", "space_group": "Cmmm", "property": "plasma frequency and Fermi velocity", "method": {"name": "r²SCAN", "program": "The DFT code and BoltzTraP2 26.3.1", "known_error": "In our tests on 28 metals, its plasma frequencies missed the measured ones by 13% in the median and were mostly too high, most of all in the magnets Fe and FeSn, at 1.7 and 2.6 times the measured."}, "notes": ["BoltzTraP2 interpolated the bands from 2651 irreducible k-points. The sums over the Fermi surface are at 300 K, without spin–orbit coupling. The plasma frequency is Drude's, unscreened. All electrons are taken to have one mean free path λ, which isn't calculated. Correlations that make electrons heavier are left out."], "structure": {"cell": {"a": 8.837, "b": 9.247, "c": 5.83}, "sites": [["Mg", "4g", 0.2519, 0, 0], ["Mg", "4h", 0.2732, 0, 0.5], ["Mg", "4i", 0, 0.253, 0], ["Pt", "4k", 0, 0, 0.2547], ["Pt", "8m", 0.25, 0.25, 0.257], ["Al", "4j", 0, 0.2286, 0.5]], "relaxed_in": "r²SCAN", "starting_structure": "a calculated one from the Alexandria database"}, "values": {"plasma_frequency_eV": 5.49, "rms_fermi_velocity_1e5_m_per_s": 7.96, "resistivity_times_mean_free_path_1e-16_ohm_m2": 14.2, "lowest_plasma_frequency_eV": 4.23, "highest_plasma_frequency_eV": 6.53, "resistivity_times_mean_free_path_along_best_axis_1e-16_ohm_m2": 10.6, "resistivity_times_mean_free_path_along_worst_axis_1e-16_ohm_m2": 21.7}, "ground_state": {"method": "r²SCAN", "program": "dft", "energy_above_hull_meV_per_atom": 81, "magnetic_order": "none"}, "notes_on_the_results": {"notes": ["The plasma frequency is 6.53 eV along a, 5.47 along b and 4.23 along c, with a root mean square of 5.49. On their own k-mesh, these sums have 0.31 states per eV and atom at the Fermi level.", "The resistivity times λ is 10.6 × 10⁻¹⁶ Ω m² along a, 14.0 along b and 21.7 along c, with a harmonic mean of 14.2."]}, "run_times": {"this_property": ["r²SCAN single point with band energies, 11 runs (14 atoms, 180 k-points): from 8 s (bands at 63 k-points) to 80 s (bands at 320 k-points) on 16 vCPUs, summing to 4.7 min.", "BoltzTraP2, band interpolation and Boltzmann transport, 5 runs (14 atoms, 6 bands): from 6 s (396 irreducible k-points) to 55 s (2,651 irreducible k-points) on 4 vCPUs (AMD EPYC), summing to 95 s.", "Together these used 82 vCPU-minutes."]}}